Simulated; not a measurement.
{"formula": "Al8C3N4", "space_group": "R-3m", "property": "Seebeck coefficient against doping and temperature", "of": {"carriers": "electrons"}, "method": {"name": "Boltzmann equation at a constant relaxation time, on HSE06's bands with spin–orbit coupling, as our own script fitted them to its levels and r²SCAN's", "program": "The DFT code and BoltzTraP2 26.3.1", "known_error": "In our tests on five undoped semimetals at 300 K, it had the wrong sign in two, and missed the measured coefficients by 8 to 79 μV/K, while it gave another, Fe₂VAl, a false gap of about 1 eV. In later tests with the DFT code on ScAs and WSi₂, whose bands overlap by over 1 eV, it had the right signs, and missed their small coefficients by up to 7 μV/K. Our only test on a doped crystal whose bands overlap by over 0.1 eV in r²SCAN was Cu₃SbSe₄, which is really a semiconductor, and there it missed measured coefficients by up to 370 μV/K. Our checks add no k-points between the lines that a note describes, so a value can occasionally be off by several times what they show, above all where many bands cross near an edge, as in a supercell."}, "notes": ["Each mass is that of one parabolic band with as many electrons and the same conductivity or Seebeck coefficient. Those are of the electrons alone, and count the undoped crystal's own among them.", "While one sign of carrier conducts, the coefficient depends on how the relaxation time changes with energy, and not on its length. The second set of values has scattering in proportion to the density of states, which in doped crystals missed measurements by more, nearly always falling short, and sometimes had the wrong sign. Among undoped semimetals it had the measured sign in CoSi, NbP, NbAs, TaAs and ScAs, but on r²SCAN's bands not in Fe₂VAl.", "Doping only moves the Fermi level in the static crystal's bands, which is crude at 10²¹ per cm³. Phonon drag and polarons are left out, and whether the crystal can be so doped or so heated isn't calculated."], "caution": "Some of these results are doubtful; see the notes after them.", "structure": {"cell": {"a": 3.213, "c": 55.348}, "sites": [["Al", "6c", 0, 0, 0.0627], ["Al", "6c", 0, 0, 0.1501], ["Al", "6c", 0, 0, 0.2252], ["Al", "6c", 0, 0, 0.3158], ["C", "3a", 0, 0, 0], ["C", "6c", 0, 0, 0.1901], ["N", "6c", 0, 0, 0.0958], ["N", "6c", 0, 0, 0.2826]], "relaxed_in": "r²SCAN", "starting_structure": "a measured one from the Crystallography Open Database"}, "values": {"net_doping_per_cm3": [1e+18, 1e+19, 1e+20, 1e+21], "seebeck_coefficient_microvolt_per_K": {"300 K": [-4, -4, -4, -11], "600 K": [-10, -10, -10, -20], "900 K": [-16, -16, -17, -27]}, "seebeck_coefficient_with_scattering_by_density_of_states_microvolt_per_K": {"300 K": [-8, -8, -11, -42], "600 K": [-46, -46, -52, -51], "900 K": [-67, -67, -71, -56]}, "seebeck_coefficient_by_axis_microvolt_per_K": {"a": {"300 K": [-4, -4, -4, -11], "600 K": [-10, -10, -10, -20], "900 K": [-16, -16, -17, -27]}, "c": {"300 K": [null, null, null, null], "600 K": [null, null, null, null], "900 K": [null, null, null, null]}}, "conductivity_over_relaxation_time_1e18_per_ohm_m_s": {"300 K": [47, 47, 47, 53], "600 K": [47, 47, 48, 56], "900 K": [48, 48, 49, 58]}, "conductivity_over_relaxation_time_by_axis_1e18_per_ohm_m_s": {"a": {"300 K": [70, 70, 71, 80], "600 K": [71, 71, 71, 84], "900 K": [72, 72, 73, 87]}, "c": {"300 K": [null, null, null, null], "600 K": [null, null, null, null], "900 K": [null, null, null, null]}}, "undoped_seebeck_coefficient_microvolt_per_K": {"300 K": -4, "600 K": -10, "900 K": -16}, "undoped_seebeck_coefficient_with_scattering_by_density_of_states_microvolt_per_K": {"300 K": -8, "600 K": -46, "900 K": -67}, "undoped_seebeck_coefficient_by_axis_microvolt_per_K": {"a": {"300 K": -4, "600 K": -10, "900 K": -16}, "c": {"300 K": null, "600 K": null, "900 K": null}}, "undoped_conductivity_over_relaxation_time_1e18_per_ohm_m_s": {"300 K": 47, "600 K": 47, "900 K": 48}, "undoped_conductivity_over_relaxation_time_by_axis_1e18_per_ohm_m_s": {"a": {"300 K": 70, "600 K": 71, "900 K": 72}, "c": {"300 K": null, "600 K": null, "900 K": null}}, "undoped_carriers_of_each_sign_per_cm3": {"300 K": 6.3e+20, "600 K": 6.3e+20, "900 K": 6.6e+20}, "fermi_level_above_the_conduction_band_bottom_eV": {"300 K": [0.28, 0.28, 0.3, 0.45], "600 K": [0.28, 0.29, 0.3, 0.46], "900 K": [0.29, 0.29, 0.31, 0.48]}, "conductivity_mass_in_electron_masses": {"300 K": [0.5, 0.5, 0.51, 0.55], "600 K": [0.51, 0.51, 0.51, 0.56], "900 K": [0.52, 0.52, 0.53, 0.57]}, "seebeck_mass_in_electron_masses": {"300 K": [0.59, 0.59, 0.58, 0.48], "600 K": [0.59, 0.59, 0.58, 0.48], "900 K": [0.58, 0.58, 0.57, 0.48]}, "highest_power_factor_over_relaxation_time_1e10_W_per_m_K2_s": {"300 K": 0.67, "600 K": 2.2, "900 K": 4.2}, "doping_at_that_power_factor_per_cm3": {"300 K": 1e+21, "600 K": 1e+21, "900 K": 1e+21}, "seebeck_coefficient_at_that_power_factor_microvolt_per_K": {"300 K": -11, "600 K": -20, "900 K": -27}, "overlap_of_these_bands_eV": 0.42}, "ground_state": {"method": "r²SCAN", "program": "dft", "energy_above_hull_meV_per_atom": 116, "magnetic_order": "none"}, "notes_on_the_results": {"notes": ["The bands are r²SCAN's, corrected by a fit to HSE06's own levels at 49 k-points. Near the edges the fit misses a point that is left out of it by about 1 meV, on average.", "The bands have an overlap of 0.42 eV, against an overlap of 0.69 eV in r²SCAN with spin–orbit coupling. A narrow gap or an overlap can change much with the method, and these results with it.", "The sums count the calculated bands' states within 1.2 eV of the band edges, with BoltzTraP2's limit on the Fermi function's argument (fd._FD_XMAX) set to 60. For the second set, our script finds the mean squared velocity at each energy in bins of 0.005 meV, on up to eight randomly shifted k-meshes.", "BoltzTraP2 interpolated the bands from 2,153 k-points that symmetry leaves distinct, and misses further points in and around the overlap by about 1 meV. The crystal's lattice planes lie up to 18.4 Å apart, so each k-point near a band edge was put on a line of 16 across the zone, at right angles to those planes. As a check, the sums were repeated with lines of half as many, and with a Fourier series that is smoother from one line to the next, and on a coarser mesh of the interpolated bands, each time with other random shifts. That changes the given tables of Seebeck coefficients and conductivities by 3% or less, with a coefficient's size taken as at least 86 μV/K and at most 500. The values along an axis are null wherever it conducts under 2% as well as the best, since the fit's errors of a few meV can exceed the bands' own dispersion along it.", "If the real crystal has a gap, even HSE06 may leave it too narrow or closed, since the structure was relaxed without one, which can move the bonds that set it.", "The undoped crystal's own electrons and holes change the coefficient by 10 μV/K or more up to 10²⁰ per cm³ at 300 K, up to 10²¹ at 600 K and up to 10²¹ at 900 K, and the second set's often at heavier doping and lower temperature too. Those values hang on the overlap, and on giving electrons and holes the same relaxation time.", "The undoped values hang on the overlap, and the coefficient above all on the assumption that electrons and holes have the same relaxation time.", "The values without an axis are for grains of all orientations side by side. It can conduct under 5% as well along c as it does at best, so the coefficient there is of little use, and a few carriers of the other sign can set it.", "The highest power factor is sought among the dopings of 10¹⁷ to 10²¹ per cm³ that give the coefficient the carriers' own sign, and leave the Fermi level within 0.5 eV of the overlap. At 300, 600 and 900 K it is still rising at one of those limits. At 300, 600 and 900 K its coefficient is under 100 μV/K in size, so the carriers' own conduction of heat would leave a poor thermoelectric."]}, "run_times": {"this_property": ["r²SCAN+SOC single point with band energies, 15 runs (15 atoms, 338 k-points): from 7 s (bands at 8 k-points) to 65 s (bands at 218 k-points) on 16 vCPUs, summing to 7.5 min.", "Gaussian-process model of a hybrid's correction to the bands, 3 runs: 1 to 2 s each on 4 vCPUs (AMD EPYC), summing to 5 s.", "HSE06+SOC single point with band energies, 2 runs (15 atoms, 49 k-points, light settings): 5.8 min (bands at 18 k-points) and 7.1 min (bands at 23 k-points) on 16 vCPUs (AMD EPYC).", "BoltzTraP2, band interpolation and Boltzmann transport, 4 runs (15 atoms, 5 bands): from 13 s (1,089 irreducible k-points) to 2.1 min (2,153 irreducible k-points) on 4 vCPUs (AMD EPYC), summing to 5.3 min.", "Together these used 5.8 vCPU-hours."]}}